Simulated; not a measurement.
{"formula": "Ta6WAl", "space_group": "Pm-3", "property": "relaxed structure and formation energy", "method": {"name": "r²SCAN", "program": "dft", "known_error": "On alloys and other crystals with few anions or none in our tests, it missed measured formation enthalpies by 0.05 eV per atom and volumes by 1.5% on average. Its competing phases and elements may have used any of our builds. Put on one zero, their energies agreed within 0.13 meV per atom in nine of ten, but about one magnetic run in fifty ended in another state."}, "notes": ["A learned potential took the relaxation's first steps, and DFT finished it. No distortion of lower symmetry was looked for, except any that an order of spins or orbitals brings, so the crystal may be unstable against one.", "The values with spin–orbit coupling rest on a further run, with no atom moved. All the others leave it out.", "The hull is built from a list of measured and predicted phases of these elements, in the same method. Most of those were relaxed by a learned potential and then loosely by DFT, which in a few left the potential's cell as it was.", "In our tests the cohesive energies of 22 transition metals missed by 0.4 eV per atom on average, and a compound carries its elements' errors in proportion.", "The states at the Fermi level are averaged over about 0.1 eV.", "The formation energy is relative to bcc Ta, bcc W and fcc Al.", "Our list of phases has no other structure of this formula, so none was compared."], "values": {"formation_energy_eV_per_atom": -0.107, "energy_above_hull_meV_per_atom": 40, "cohesive_energy_eV_per_atom": 7.52, "band_gap_eV": 0.0, "states_at_fermi_level_per_eV_per_atom": 0.83, "unenhanced_sommerfeld_coefficient_mJ_per_K2_per_mol_of_atoms": 1.96, "density_g_per_cm3": 15.37, "volume_Å3_per_atom": 17.51, "magnetic_order": "none", "formation_energy_with_spin_orbit_eV_per_atom": -0.107, "band_gap_with_spin_orbit_eV": 0.0, "states_at_fermi_level_with_spin_orbit_per_eV_per_atom": 0.86, "dimensions_of_bonding": 3, "is_polar": false, "nearest_neighbours_Å": {"Ta–Ta": 2.56, "Ta–W": 2.9, "Ta–Al": 2.91}, "neighbours": {"Ta": "10 Ta (1 at 2.56, 1 at 2.63 and 8 at 3.18 Å), 2 W at 2.90 Å and 2 Al at 2.91 Å", "W": "12 Ta at 2.90 Å [icosahedron]", "Al": "12 Ta at 2.91 Å [icosahedron]"}, "lowest_mixture_of_other_formulas": [{"formula": "Ta3W", "space_group": "Immm", "share_of_atoms": 0.5, "formation_energy_eV_per_atom": -0.064, "structure_is_from": "Alexandria"}, {"formula": "Ta2Al", "space_group": "P4_2/mnm", "share_of_atoms": 0.3, "formation_energy_eV_per_atom": -0.302, "structure_is_from": "the Materials Project"}, {"formula": "Ta7Al", "space_group": "F4_132", "share_of_atoms": 0.2, "formation_energy_eV_per_atom": -0.124, "structure_is_from": "our own calculations"}], "energy_above_that_mixture_meV_per_atom": 40}, "structure": {"cell": {"a": 5.194}, "sites": [["Ta", "6f", 0.2467, 0, 0.5], ["W", "1a", 0, 0, 0], ["Al", "1b", 0.5, 0.5, 0.5]], "relaxed_in": "r²SCAN", "before_relaxation": {"source": "a calculated one from the Alexandria database", "space_group": "Pm-3", "cell": {"a": 5.216}, "sites": [["Ta", "6f", 0.2471, 0, 0.5], ["W", "1a", 0, 0, 0], ["Al", "1b", 0.5, 0.5, 0.5]]}}, "notes_on_the_results": {"notes": ["No lower state came from starting with parallel or opposed spins. The first, coarse run had moments, which died in the relaxation."]}, "run_times": {"relaxation_and_ground_state": ["The learned potential PET-MAD, first guess at the structure, which DFT may not use (8 atoms): 12 s on 4 vCPUs (AMD EPYC).", "r²SCAN single point, 12 runs: from 4 s (8 atoms, 250 k-points, light settings) to 20 s (8 atoms, 250 k-points, spin-polarised, light settings) on 4 vCPUs, summing to 2.2 min.", "r²SCAN single point, 3 runs (16 atoms, spin-polarised, light settings): from 11 s to 12 s (both of those: 128 k-points) on 16 vCPUs (AMD EPYC), summing to 35 s.", "r²SCAN relaxation, 2 runs (8 atoms, 250 k-points, spin-polarised, 4 steps): 8 to 9 s each on 16 vCPUs (AMD EPYC).", "r²SCAN single point with band energies (8 atoms, 432 k-points, bands at 100 k-points): 12 s on 4 vCPUs (AMD EPYC).", "r²SCAN single point with density of states (8 atoms, 128 k-points, 1,024-point k-mesh for the density of states): 11 s on 4 vCPUs (AMD EPYC).", "r²SCAN+SOC single point with density of states (8 atoms, 128 k-points, 1,024-point k-mesh for the density of states): 13 s on 16 vCPUs (AMD EPYC).", "Together these used 28 vCPU-minutes."]}}